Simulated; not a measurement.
{"formula": "Sc2NSe", "space_group": "R-3m", "property": "relaxed structure and formation energy", "method": {"name": "r²SCAN", "program": "dft", "known_error": "On compounds other than oxides and halides in our tests, it missed measured formation enthalpies by 0.06 eV per atom and volumes by 1.6% on average. Its competing phases and elements may have used any of our builds. Put on one zero, their energies agreed within 0.13 meV per atom in nine of ten, but about one magnetic run in fifty ended in another state."}, "notes": ["The hull is built from a list of measured and predicted phases of these elements, in the same method. Most of those were relaxed by a learned potential and then loosely by DFT, which in a few left the potential's cell as it was.", "In our tests the cohesive energies of 22 transition metals missed by 0.4 eV per atom on average, and a compound carries its elements' errors in proportion.", "The states at the Fermi level are averaged over about 0.1 eV.", "The formation energy is relative to hcp Sc (ferromagnetic in r²SCAN, unlike the real metal; the moments lower that metal by about 40 meV per Sc atom), N₂ molecules and trigonal Se.", "Our list of phases has no other structure of this formula, so none was compared."], "values": {"formation_energy_eV_per_atom": -1.905, "energy_above_hull_meV_per_atom": 103, "cohesive_energy_eV_per_atom": 5.75, "band_gap_eV": 0.0, "states_at_fermi_level_per_eV_per_atom": 0.42, "unenhanced_sommerfeld_coefficient_mJ_per_K2_per_mol_of_atoms": 1.0, "density_g_per_cm3": 4.93, "volume_Å3_per_atom": 15.39, "magnetic_order": "none", "dimensions_of_bonding": 3, "is_polar": false, "nearest_neighbours_Å": {"Sc–N": 2.3, "Sc–Se": 2.71}, "neighbours": {"Sc": "3 N at 2.30 Å, 3 Se at 2.71 Å and 9 Sc (3 at 3.06 and 6 at 3.43 Å) [ScN₃Se₃ octahedron, angles 78 to 97°]", "N": "6 Sc at 2.30 Å", "Se": "6 Sc at 2.71 Å"}, "lowest_mixture_of_other_formulas": [{"formula": "ScN", "space_group": "Fm-3m", "share_of_atoms": 0.5, "formation_energy_eV_per_atom": -2.18, "structure_is_from": "the Materials Project"}, {"formula": "ScSe", "space_group": "P6_3/mmc", "share_of_atoms": 0.5, "formation_energy_eV_per_atom": -1.836, "structure_is_by_analogy": true}], "energy_above_that_mixture_meV_per_atom": 103}, "structure": {"cell": {"a": 3.43, "c": 18.129}, "sites": [["Sc", "6c", 0, 0, 0.269], ["N", "3a", 0, 0, 0], ["Se", "3b", 0, 0, 0.5]], "relaxed_in": "r²SCAN", "before_relaxation": {"source": "a guess, made by putting other elements into a known structure and scaling its cell", "space_group": "R-3m", "cell": {"a": 3.545, "c": 17.725}, "sites": [["Sc", "6c", 0, 0, 0.2582], ["N", "3a", 0, 0, 0], ["Se", "3b", 0, 0, 0.5]]}}, "notes_on_the_results": {"notes": ["DFT reaches this structure both by itself and after a learned potential has taken the relaxation's first steps. No distortion of lower symmetry was looked for, except any that an order of spins or orbitals brings, so the crystal may be unstable against one.", "Through its 3 N and 3 Se, Sc shares edges with 12 Sc, and corners with 6 Sc (Sc–N/Se–Sc 180°).", "The ScSe in the mixture lies 33 meV per atom below a measured form, which is in space group Fm-3m (COD 1537916).", "No lower state came from starting with parallel spins."]}, "run_times": {"relaxation_and_ground_state": ["The learned potential PET-MAD, first guess at the structure, which DFT may not use (4 atoms): 13 s on 4 vCPUs (AMD EPYC).", "r²SCAN single point, 5 runs (4 atoms): from 4 s (500 k-points, light settings) to 7 s (196 k-points, spin-polarised) on 4 vCPUs (AMD EPYC), summing to 28 s.", "r²SCAN relaxation, 2 runs (4 atoms, 6 steps): 10 s (256 k-points) and 11 s (722 k-points) on 4 vCPUs (AMD EPYC).", "r²SCAN relaxation (4 atoms, 4,000 k-points, 4 steps): 10 s on 16 vCPUs (AMD EPYC).", "r²SCAN single point with band energies (4 atoms, 864 k-points, bands at 396 k-points): 9 s on 4 vCPUs (AMD EPYC).", "Together these used 7.4 vCPU-minutes."]}}